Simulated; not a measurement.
{"formula": "La3YS6", "space_group": "R-3", "property": "Seebeck coefficient against doping and temperature", "of": {"carriers": "electrons"}, "method": {"name": "Boltzmann equation at a constant relaxation time, on HSE06's bands with spin–orbit coupling, as our own script fitted them to its levels and r²SCAN's", "program": "The DFT code and BoltzTraP2 26.3.1", "known_error": "In our only tests with gaps over 1 eV in r²SCAN, on three oxides and TiCoSb, whose gaps reach 2.2 eV, it fell short of all 14 measured coefficients, typically by a third. Our checks add no k-points between the lines that a note describes, so a value can occasionally be off by several times what they show, above all where many bands cross near an edge, as in a supercell."}, "notes": ["Each mass is that of one parabolic band with as many electrons and the same conductivity or Seebeck coefficient.", "The values without an axis are for grains of all orientations side by side.", "While one sign of carrier conducts, the coefficient depends on how the relaxation time changes with energy, and not on its length. The second set of values has scattering in proportion to the density of states, which in doped crystals missed measurements by more, nearly always falling short, and sometimes had the wrong sign.", "The highest power factor is sought among the dopings of 10¹⁷ to 10²¹ per cm³ that give the coefficient the carriers' own sign, and leave the Fermi level within 0.5 eV of the gap.", "Doping only moves the Fermi level in the static crystal's bands, which is crude at 10²¹ per cm³. Phonon drag and polarons are left out, and whether the crystal can be so doped or so heated isn't calculated.", "The remaining notes are on the crystal's structure and ground state.", "The gap in r²SCAN+rVV10 is typically 20 to 30% too narrow, by our tests."], "structure": {"cell": {"a": 11.959, "c": 13.935}, "sites": [["La", "18f", 0.0475, 0.2698, 0.2012], ["Y", "3a", 0, 0, 0], ["Y", "3b", 0, 0, 0.5], ["S", "18f", 0.0242, 0.2083, 0.4003], ["S", "18f", 0.0308, 0.1909, 0.8807]], "relaxed_in": "r²SCAN+rVV10", "starting_structure": "a calculated one from the Alexandria database"}, "values": {"net_doping_per_cm3": [1e+18, 1e+19, 1e+20, 1e+21], "seebeck_coefficient_microvolt_per_K": {"300 K": [-679, -481, -282, -92], "600 K": [-729, -531, -332, -130], "900 K": [-753, -554, -355, -152]}, "seebeck_coefficient_with_scattering_by_density_of_states_microvolt_per_K": {"300 K": [-670, -471, -273, -97], "600 K": [-732, -533, -335, -138], "900 K": [-755, -556, -358, -154]}, "seebeck_coefficient_by_axis_microvolt_per_K": {"a": {"300 K": [-704, -506, -307, -111], "600 K": [-747, -548, -349, -142], "900 K": [-764, -565, -366, -159]}, "c": {"300 K": [-652, -454, -254, -59], "600 K": [-700, -502, -303, -105], "900 K": [-731, -532, -334, -136]}}, "conductivity_over_relaxation_time_1e18_per_ohm_m_s": {"300 K": [0.013, 0.13, 1.3, 12], "600 K": [0.011, 0.11, 1.1, 10], "900 K": [0.01, 0.1, 1.0, 9.2]}, "conductivity_over_relaxation_time_by_axis_1e18_per_ohm_m_s": {"a": {"300 K": [0.0099, 0.099, 1.0, 11], "600 K": [0.011, 0.11, 1.1, 11], "900 K": [0.01, 0.1, 1.0, 9.6]}, "c": {"300 K": [0.019, 0.19, 1.8, 12], "600 K": [0.013, 0.13, 1.3, 10], "900 K": [0.01, 0.1, 1.0, 8.4]}}, "fermi_level_above_the_conduction_band_bottom_eV": {"300 K": [-0.15, -0.09, -0.03, 0.06], "600 K": [-0.34, -0.22, -0.1, 0.05], "900 K": [-0.55, -0.37, -0.19, 0.02]}, "conductivity_mass_in_electron_masses": {"300 K": [2.2, 2.2, 2.2, 2.4], "600 K": [2.5, 2.5, 2.5, 2.7], "900 K": [2.8, 2.8, 2.8, 3.1]}, "seebeck_mass_in_electron_masses": {"300 K": [4.2, 4.2, 4.1, 3.3], "600 K": [3.1, 3.1, 3.0, 2.5], "900 K": [2.5, 2.5, 2.4, 2.1]}, "highest_power_factor_over_relaxation_time_1e10_W_per_m_K2_s": {"300 K": 13, "600 K": 20, "900 K": 23}, "doping_at_that_power_factor_per_cm3": {"300 K": 4e+20, "600 K": 5e+20, "900 K": 7e+20}, "seebeck_coefficient_at_that_power_factor_microvolt_per_K": {"300 K": -174, "600 K": -185, "900 K": -190}, "gap_of_these_bands_eV": 3.67}, "ground_state": {"method": "r²SCAN+rVV10", "program": "dft", "energy_above_hull_meV_per_atom": 64, "magnetic_order": "none"}, "notes_on_the_results": {"notes": ["The bands are r²SCAN's, corrected by a fit to HSE06's own levels at 46 k-points. Near the edges the fit misses a point that is left out of it by about 7 meV, on average.", "The bands have a gap of 3.67 eV, against a gap of 3.08 eV in r²SCAN with spin–orbit coupling. HSE06 places f bands only roughly, so these results would be unreliable if the narrow f bands of La lay near a band edge, which this calculation doesn't tell.", "Within 0.3 eV of their bottom, the conduction bands have minima at Γ (one valley, shared by 2 bands).", "The sums count the calculated bands' states within 1.2 eV of the band edges, with BoltzTraP2's limit on the Fermi function's argument (fd._FD_XMAX) set to 60. For the second set, our script finds the mean squared velocity at each energy in bins of 0.005 meV, on up to eight randomly shifted k-meshes.", "BoltzTraP2 interpolated the bands from 1,550 k-points that symmetry leaves distinct, and misses further points near the edges by about 1 meV. The crystal's lattice planes lie up to 8.3 Å apart, so each k-point near a band edge was put on a line of 16 across the zone, at right angles to those planes. As a check, the sums were repeated with lines of half as many, with other random shifts. That changes the given tables of Seebeck coefficients and conductivities by 1% or less, with a coefficient's size taken as at least 86 μV/K and at most 500."]}, "run_times": {"this_property": ["r²SCAN single point (20 atoms, 3×3×3 k-mesh): 15 s on 4 vCPUs (AMD EPYC).", "r²SCAN single point (20 atoms, 81 k-points): 8 s on 16 vCPUs (AMD EPYC).", "r²SCAN single point with band energies (20 atoms, 3×3×3 k-mesh, bands at 34 k-points): 17 s on 16 vCPUs (AMD EPYC).", "r²SCAN single point with band energies (20 atoms, 3×3×3 k-mesh, bands at 4 k-points): 13 s on 4 vCPUs (AMD EPYC).", "r²SCAN+SOC single point with band energies, 6 runs (20 atoms, 3×3×3 k-mesh): from 16 s (bands at 20 k-points) to 2.2 min (bands at 83 k-points) on 16 vCPUs, summing to 4.3 min.", "Gaussian-process model of a hybrid's correction to the bands, 4 runs: 1 to 3 s each on 4 vCPUs (AMD EPYC), summing to 7 s.", "HSE06+SOC single point with band energies, 4 runs (20 atoms, 2×2×2 k-mesh, light settings): from 1.9 min (bands at 9 k-points) to 5.5 min (bands at 12 k-points) on 32 vCPUs, summing to 18 min.", "r²SCAN+SOC single point with band energies, 18 runs (20 atoms, 3×3×3 k-mesh): from 2.2 min (bands at 80 k-points) to 7.3 min (bands at 81 k-points) on 16 vCPUs (Intel Xeon), summing to 74 min.", "BoltzTraP2, band interpolation and Boltzmann transport, 2 runs (20 atoms, 25 bands): 22 s (742 irreducible k-points) and 29 s (1,550 irreducible k-points) on 4 vCPUs (AMD EPYC).", "BoltzTraP2, band interpolation and search for valleys (20 atoms, 25 bands, 107 irreducible k-points): 3 s on 4 vCPUs (AMD EPYC).", "Together these used 31 vCPU-hours."]}}